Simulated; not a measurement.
{"formula": "Cs2Zn3NpF12", "space_group": "R-3m", "property": "relaxed structure and formation energy", "method": {"name": "r²SCAN", "program": "dft", "known_error": "On compounds of Pa to Cm in our tests, with or without rVV10, it missed over 50 measured formation enthalpies by 0.07 to 0.08 eV per atom and 147 volumes by 2.2% on average."}, "notes": ["A learned potential took the relaxation's first steps, and DFT finished it. No distortion of lower symmetry was looked for, except any that an order of spins or orbitals brings, so the crystal may be unstable against one.", "The values with spin–orbit coupling rest on a further run, with no atom moved and the spins started along c. All the others leave it out. With Pa to Cm we haven't tested the coupling's effect on the formation energy against measurement, and it can differ much between functionals and between programs.", "The hull is built from a list of measured and predicted phases of these elements, in the same method. Most of those were relaxed by a learned potential and then loosely by DFT, which in a few left the potential's cell as it was.", "In our tests the cohesive energies of Th to Cm missed by up to 1 eV per atom.", "A label such as F1 counts that element's sites, in the structure's order.", "The formation energy is relative to bcc Cs, hcp Zn, α-Np and F₂ molecules.", "Our list of phases has no other structure of this formula, so none was compared.", "A partly filled 5f shell has several states in r²SCAN, and a calculation can end in one that is up to 0.1 eV per atom above the lowest, with another gap and another ranking of the magnetic orders.", "The moments on neptunium are the spins alone, without the orbital moment, which opposes the spin and is usually as large or larger. The real moments on neptunium, and their order, may be quite different, or they may vanish.", "Neptunium has no stable isotope, so this crystal is radioactive.", "r²SCAN can choose the wrong magnetic order, or give one to a crystal that really has none."], "caution": "Some of these results are doubtful; see the notes after them.", "structure": {"cell": {"a": 7.475, "c": 19.408}, "sites": [["Cs", "6c", 0, 0, 0.4009], ["Zn", "9d", 0.5, 0, 0.5], ["Np", "3a", 0, 0, 0], ["F", "18h", 0.1298, 0.8702, 0.1731], ["F", "18h", 0.145, 0.855, 0.9433]], "relaxed_in": "r²SCAN", "before_relaxation": {"source": "a calculated one from the Alexandria database", "space_group": "R-3m", "cell": {"a": 7.565, "c": 20.107}, "sites": [["Cs", "6c", 0, 0, 0.4014], ["Zn", "9d", 0.5, 0, 0.5], ["Np", "3a", 0, 0, 0], ["F", "18h", 0.1308, 0.8692, 0.1774], ["F", "18h", 0.1405, 0.8595, 0.9425]]}}, "values": {"formation_energy_eV_per_atom": -3.069, "energy_above_hull_meV_per_atom": 38, "cohesive_energy_eV_per_atom": 4.22, "band_gap_eV": 1.68, "gap_is_direct": true, "least_direct_gap_eV": 1.68, "density_g_per_cm3": 4.92, "volume_Å3_per_atom": 17.39, "magnetic_order": "ferromagnetic", "kind_of_order_is_decided_in_this_method": false, "net_moment_μB_per_formula_unit": 3.0, "formation_energy_with_spin_orbit_eV_per_atom": -3.079, "band_gap_with_spin_orbit_eV": 1.86, "dimensions_of_bonding": 3, "is_polar": false, "nearest_neighbours_Å": {"Zn–F": 1.97, "Np–F": 2.18, "Cs–F": 3.19}, "neighbours": {"Cs": "15 F at 3.19 to 3.75 Å", "Zn": "6 F (4 at 1.97 and 2 at 2.15 Å) [ZnF₆ octahedron, angles 85 to 95°]", "Np": "6 F at 2.18 Å [NpF₆ octahedron, angles 83 to 97°]", "F1": "2 Zn at 1.97 Å (144° apart) and 2 Cs at 3.19 and 3.34 Å", "F2": "1 Zn at 2.15 Å, 1 Np at 2.18 Å and 3 Cs (1 at 3.43 and 2 at 3.75 Å)"}, "shortest_distances_of_other_pairs_Å": {"Zn–Zn": 3.74, "Cs–Cs": 3.85, "Zn–Np": 3.89}, "lowest_mixture_of_other_formulas": [{"formula": "CsNpF5", "space_group": "C2/c", "share_of_atoms": 0.389, "formation_energy_eV_per_atom": -3.774, "structure_is_by_analogy": true}, {"formula": "ZnF2", "space_group": "P4_2/mnm", "share_of_atoms": 0.333, "formation_energy_eV_per_atom": -2.591, "structure_is_from": "the Materials Project"}, {"formula": "CsZnF3", "space_group": "R-3m", "share_of_atoms": 0.278, "formation_energy_eV_per_atom": -2.793, "structure_is_from": "our own calculations"}], "energy_above_that_mixture_meV_per_atom": 38}, "notes_on_the_results": {"notes": ["Through its 6 F, Zn shares corners with 4 Zn (Zn–F–Zn 144°) and 2 Np. Through its 6 F, Np shares corners with 6 Zn. That count leaves out Cs.", "The magnetic order is undecided, since the lowest states are too close to rank with confidence. The spins lie 7.5 Å or more apart and hardly couple, so they would be paramagnetic at all but the lowest temperatures.", "The band gap is direct, at the zone-boundary point k = (0, 0.5, 1). Both edges of the gap belong to the majority spin. The conduction bands are as low at the zone-boundary point k = (0.5, 0, 0.5), to within 0.01 eV. r²SCAN puts the filled 5f levels of neptunium too high and the empty ones too low, so the real gap may be much wider than r²SCAN's, as it was by 1.5 to 2 eV in our tests of three dioxides. Here k is in the reciprocal axes of the conventional cell."]}, "run_times": {"relaxation_and_ground_state": ["The learned potential PET-OMat, first guess at the structure, which DFT may not use (18 atoms): 9 s on 4 vCPUs (AMD EPYC).", "r²SCAN single point, 5 runs (18 atoms): from 8 s (3×3×3 k-mesh, light settings) to 41 s (4×4×4 k-mesh, spin-polarised, light settings) on 4 vCPUs (Intel Xeon), summing to 2.4 min.", "r²SCAN single point, 6 runs (spin-polarised): from 12 s (36 atoms, 25 k-points, light settings) to 59 s (36 atoms, 32 k-points, light settings) on 16 vCPUs (Intel Xeon), summing to 3.2 min.", "r²SCAN relaxation (18 atoms, 3×3×3 k-mesh, spin-polarised, 9 steps): 76 s on 16 vCPUs (Intel Xeon).", "r²SCAN single point with band energies, 2 runs (18 atoms, 128 k-points, spin-polarised): 17 s (bands at 33 k-points) and 20 s (bands at 22 k-points) on 16 vCPUs.", "r²SCAN single point with band energies (18 atoms, 25 k-points, bands at 13 k-points, spin-polarised): 47 s on 4 vCPUs (Intel Xeon).", "r²SCAN+SOC single point with band energies, 2 runs (18 atoms, 25 k-points): 63 s (bands at 13 k-points) and 4.4 min (with a search for the band edges over many further k-points) on 16 vCPUs (Intel Xeon).", "Together these used 3.0 vCPU-hours."]}}